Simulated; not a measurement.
{"formula": "InZr2(PO4)3", "space_group": "R-3c", "property": "spin–orbit splittings at the band edges", "method": {"name": "r²SCAN with spin–orbit coupling", "program": "dft", "known_error": "In our tests on 11 semiconductors with no atom heavier than tellurium, r²SCAN's split-off energies were typically 5% under the measured ones (in Carrier and Wei, arXiv:cond-mat/0403409), while its gaps are usually too narrow, and its spin splittings have had only one test against measurement (Sakano et al., arXiv:1205.3005)."}, "notes": ["The bands, and so the gap, were made self-consistent with spin–orbit coupling, with no atom moved.", "The crystal has an inversion, which with time reversal keeps every level twofold, so no band's spins are split.", "Coordinates of k are in the reciprocal axes of the conventional cell.", "The remaining notes are on the crystal's structure and ground state.", "The gap in r²SCAN is typically 20 to 30% too narrow, by our tests."], "structure": {"cell": {"a": 8.738, "c": 24.357}, "sites": [["In", "6b", 0, 0, 0], ["Zr", "12c", 0, 0, 0.1506], ["P", "18e", 0.2858, 0, 0.25], ["O", "36f", 0.0261, 0.2005, 0.9019], ["O", "36f", 0.0491, 0.2122, 0.2002]], "relaxed_in": "r²SCAN", "starting_structure": "a guess, made by putting other elements into another crystal's structure, and relaxing or resizing it with learned potentials"}, "values": {"r²SCAN_gap_without_the_coupling_eV": 4.37, "r²SCAN_gap_with_the_coupling_eV": 4.37, "valence_top_at": "zone-boundary point k = (0, 0.5, 1)", "conduction_bottom_at": "near k = (0.23, 0, 0.6)", "valence_spin_splitting_meV": 0, "valence_spin_splitting_coefficient_α_eV_Å": 0, "conduction_spin_splitting_meV": 0, "conduction_spin_splitting_coefficient_α_eV_Å": 0}, "ground_state": {"method": "r²SCAN", "program": "dft", "energy_above_hull_meV_per_atom": 0, "magnetic_order": "none"}, "notes_on_the_results": {"notes": ["Without the coupling, neither edge is a threefold level that lies clear of the other bands, so no split-off energy is given."]}, "run_times": {"this_property": ["r²SCAN+SOC single point with band energies (36 atoms, 25 k-points, with a search for the band edges over many further k-points): 25 s on 16 vCPUs (AMD EPYC)."]}}